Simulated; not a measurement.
{"formula": "ZnS", "space_group": "P6_3mc", "property": "Bader charges", "method": {"name": "r²SCAN, with Bader's analysis of the density", "program": "our DFT code", "known_error": "In our tests on over 100 crystals, our DFT code's and VASP's mean charges of an element differed by 0.01 e in the median, and by about 0.3 e at most, in perchlorates, where our DFT code's match a calculation with all the electrons."}, "notes": ["A Bader charge is not an oxidation state: in a salt it's usually smaller, and in an alloy it also counts how the atoms share the space.", "Our own script averages the atoms' charges, and gives any maximum of the density on a bond between two like atoms of a non-metal or metalloid to those atoms.", "The remaining notes are on the crystal's structure and ground state.", "The gap in r²SCAN is typically 20 to 30% too narrow, by our tests."], "values": {"mean_charges_e": {"Zn": 0.96, "S": -0.96}, "mean_basin_volumes_Å3": {"Zn": 13.1, "S": 26.0}}, "structure": {"cell": {"a": 3.81, "c": 43.577}, "sites": [["Zn", "2a", 0, 0, 0], ["Zn", "2a", 0, 0, 0.2142], ["Zn", "2b", "1/3", "2/3", 0.0714], ["Zn", "2b", "1/3", "2/3", 0.2856], ["Zn", "2b", "1/3", "2/3", 0.4286], ["Zn", "2b", "1/3", "2/3", 0.6428], ["Zn", "2b", "1/3", "2/3", 0.8571], ["S", "2a", 0, 0, 0.0535], ["S", "2a", 0, 0, 0.2677], ["S", "2b", "1/3", "2/3", 0.1249], ["S", "2b", "1/3", "2/3", 0.3391], ["S", "2b", "1/3", "2/3", 0.4821], ["S", "2b", "1/3", "2/3", 0.6963], ["S", "2b", "1/3", "2/3", 0.9107]], "relaxed_in": "r²SCAN", "starting_structure": "a calculated one from the Materials Project"}, "ground_state": {"method": "r²SCAN", "program": "our DFT code", "energy_above_hull_meV_per_atom": 0, "magnetic_order": "none"}, "run_times": {"this_property": ["Our DFT code, r²SCAN single point with Bader charges (28 atoms, 100 k-points): 74 s on 4 vCPUs (AMD EPYC)."]}}